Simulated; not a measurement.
{"formula": "Ba6SrMg5", "space_group": "Immm", "property": "optical response and colour of a metal", "method": {"name": "r²SCAN", "program": "dft", "known_error": "In our tests on 21 metals, its reflectance near 633 nm missed the measured one by 4 percentage points in the median, but by 19 to 28 in copper, TiN and AuAl₂, and in an earlier test by 38 in VN."}, "notes": ["The spectrum is that of independent particles, without local fields or spin–orbit coupling. The free electrons' damping isn't calculated, but taken as 0.1 eV. The transitions between bands are smeared by 0.1 eV, and their lifetimes, which would smooth peaks and dips, are left out.", "A reflectance is a flat surface's at normal incidence, and the colour is that of its mirror reflection in daylight. They and ε are means over polarisations. The film is free-standing and has that mean ε, and the sunlight is AM1.5G. The sphere is far smaller than the wavelength, and a value for a range is a mean over photon energy. The dip is the lowest clear local minimum from 390 to 750 nm, and its place is only rough.", "The lowest plasmon is taken as the first energy at which ε₁ rises through zero with an ε₂ under 2, or under 5 if that zero is sharp. The strongest peak of energy loss can lie far higher. Over 8 eV ε₁ often grazes zero, so the plasmon can be many eV wide, and another zero could have counted. Its energy hasn't been tested against measurement."], "structure": {"cell": {"a": 6.292, "b": 9.039, "c": 18.784}, "sites": [["Ba", "4g", 0, 0.276, 0], ["Ba", "8l", 0, 0.2367, 0.3252], ["Sr", "2b", 0, 0.5, 0.5], ["Mg", "2c", 0.5, 0.5, 0], ["Mg", "4i", 0, 0, 0.1527], ["Mg", "4j", 0.5, 0, 0.3329]], "relaxed_in": "r²SCAN", "starting_structure": "a calculated one from the Alexandria database"}, "values": {"unscreened_plasma_energy_of_free_electrons_eV": 2.01, "least_unscreened_plasma_energy_over_polarisations_eV": 1.69, "polarisation_of_plasmon_and_onset": "along a", "lowest_plasmon_eV": 8.02, "interband_onset_eV": null, "reflectance_percent": {"450 nm": 47, "550 nm": 49, "633 nm": 52, "650 nm": 53}, "permittivity_at_633_nm": {"ε1": -3.8, "ε2": 8.7}, "dip_in_reflectance": {"wavelength_nm": 480, "reflectance_percent": 44}, "interband_ε2": {"0.5 eV": 60, "0.75 eV": 39, "1 eV": 23, "1.25 eV": 17, "1.5 eV": 13, "2 eV": 8.6, "3 eV": 7.5, "5 eV": 1.8}, "plasmonic_quality_−ε1/ε2_at_633_nm": 0.44, "colour_CIELAB": {"L*": 75, "a*": 3, "b*": 2, "C*": 4}, "sunlight_absorbed_by_an_opaque_piece_percent": 41, "daylight_through_a_10_nm_film_percent": 45, "width_of_hyperbolic_range_eV": 0.0, "absorption_of_a_small_sphere_in_water_um2_per_um3": {"400 to 700 nm": 32, "700 to 1350 nm": 9.0}, "mean_interband_ε2_from_800_to_2500_nm": 28}, "ground_state": {"method": "r²SCAN", "program": "dft", "energy_above_hull_meV_per_atom": 50, "magnetic_order": "none"}, "notes_on_the_results": {"notes": ["The free electrons' plasma energy is 2.01 eV (2.4 along a, 1.7 along b and 1.9 along c). The plasmon is given for light polarised along a, where the crystal conducts best. With the transitions between bands, the lowest plasmon lies at 8.02 eV, where that polarisation's ε₁ rises through zero and ε₂, with the free electrons' part, is 0.36. By axis, the lowest plasmons are: none under 8 eV along a, 7.98 eV along b and 8.00 eV along c.", "For light polarised along a, the ε₂ of the transitions between bands is already over 1 at 0.3 eV, the lowest energy that is looked at, so no onset is given. A clear window, in which it stays under 1 just above the plasmon, is looked for only where the plasmon lies under 5 eV.", "At 633 nm, depending on the polarisation, it reflects 49% along a, 51% along b and 56% along c, a contrast of 6 points by the unrounded values.", "Between 0.5 and 5 eV, a small sphere of it in water absorbs with its most prominent peak at 4.88 eV, where its cross-section for each volume is 172 μm² per μm³ and ε is −2.3 + 2.1i for the polarisation that absorbs most. The sphere's plasmon needs ε₁ near −3.5 and a small ε₂."]}, "run_times": {"this_property": ["r²SCAN single point with independent-particle optics (12 atoms, 135 k-points, 234 bands, k·p interpolation between the k-points): 3.5 min on 4 vCPUs (AMD EPYC)."]}}